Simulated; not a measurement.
{"formula": "CuSn2", "space_group": "I4/mcm", "property": "plasma frequency and Fermi velocity", "method": {"name": "r²SCAN", "program": "The DFT code and BoltzTraP2 26.3.1", "known_error": "In our tests on 28 metals, its plasma frequencies missed the measured ones by 13% in the median and were mostly too high, most of all in the magnets Fe and FeSn, at 1.7 and 2.6 times the measured."}, "notes": ["BoltzTraP2 interpolated the bands from 405 irreducible k-points. The sums over the Fermi surface are at 300 K, without spin–orbit coupling. The plasma frequency is Drude's, unscreened. All electrons are taken to have one mean free path λ, which isn't calculated. Correlations that make electrons heavier are left out.", "The remaining notes are on the crystal's structure and ground state.", "r²SCAN puts grey tin, the reference for Sn, about 0.1 eV per atom too far below white tin, the metal (against the real difference in Mehl et al., arXiv:2010.07168). So a metal's formation energy can be about 0.1 eV too high for each Sn atom, as our fit to measured intermetallics also finds, with a wide scatter. That changes its energy above the hull only where elemental Sn is a competing phase."], "caution": "The crystal's structure or ground state is in some doubt; see the notes after the results.", "values": {"plasma_frequency_eV": 7.68, "rms_fermi_velocity_1e5_m_per_s": 11.3, "resistivity_times_mean_free_path_1e-16_ohm_m2": 9.79, "lowest_plasma_frequency_eV": 7.54, "highest_plasma_frequency_eV": 7.74, "resistivity_times_mean_free_path_along_best_axis_1e-16_ohm_m2": 9.56, "resistivity_times_mean_free_path_along_worst_axis_1e-16_ohm_m2": 10.3}, "structure": {"cell": {"a": 6.774, "c": 5.434}, "sites": [["Cu", "4a", 0, 0, 0.25], ["Sn", "8h", 0.164, 0.664, 0]], "relaxed_in": "r²SCAN", "starting_structure": "a calculated one from the Alexandria database"}, "ground_state": {"method": "r²SCAN", "program": "dft", "energy_above_hull_meV_per_atom": 156, "magnetic_order": "none"}, "notes_on_the_results": {"notes": ["The plasma frequency is 7.74 eV in the ab plane and 7.54 along c, with a root mean square of 7.68. On their own k-mesh, these sums have 0.36 states per eV and atom at the Fermi level.", "The resistivity times λ is 9.56 × 10⁻¹⁶ Ω m² in the ab plane and 10.3 along c, with a harmonic mean of 9.79.", "The remaining notes are on the crystal's structure and ground state.", "Another structure of this formula, one from Alexandria in space group R-3m, lies 63 meV per atom below the crystal."]}, "run_times": {"this_property": ["r²SCAN single point with band energies, 2 runs (6 atoms, 7×7×7 k-mesh): 17 s (bands at 163 k-points) and 29 s (bands at 75 k-points) on 4 vCPUs (Intel Xeon).", "r²SCAN single point with band energies, 3 runs (6 atoms, 7×7×7 k-mesh): from 5 s to 11 s (both of those: bands at 320 k-points) on 16 vCPUs, summing to 25 s.", "BoltzTraP2, band interpolation and Boltzmann transport, 3 runs (6 atoms, 6 bands): from 10 s (75 irreducible k-points) to 13 s (163 irreducible k-points) on 4 vCPUs (AMD EPYC), summing to 35 s.", "Together these used 12 vCPU-minutes."]}}